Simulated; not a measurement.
{"material": "amorphous Nb₀.₆Ga₀.₄O₂.₁ on GaN", "family": "amorphous insulators on GaN and silicon carbide", "design": {"channel": "GaN", "host": "Nb", "guest": "Ga", "share": 0.4, "nitrogen": 0}, "what": "one periodic stack of amorphous Nb₀.₆Ga₀.₄O₂.₁ and GaN(0001), with two interfaces", "formula": "Ga134Nb22H18N120O85", "method": "Quenched from the melt with the learned potential PET-MAD, and partly relaxed in r²SCAN with the channel's inner planes held. The barriers use this stack's line-up, HSE06 edges for the channel, and dielectric-dependent PBE0 edges for the vibrating glass. The channel is two mirrored halves, whose backs are capped with hydrogen and face each other across a gap.", "check_against_measurements": {"summary": "Barriers for holes were compared with 18 photoemission values from three groups, mostly of simple oxides on GaN. A change of insulator within one group's values was 0.63 eV off, against 1.03 eV for predicting no change, but among the metal oxides alone it was hardly better than predicting no change. Barriers for electrons failed the same check (1.6 eV off, no better than no change), and oxynitrides, the interface's own dipole and the other properties are unchecked.", "properties": {"barrier for holes": {"bar": "missed, with an error in a change of 0.63 eV, where 0.5 was allowed and predicting no change gives 1.03", "least_change_taken_as_resolved": "0.65 eV"}}, "failed": {"barrier for electrons": "an error in a change of 1.63 eV, against a bar of 0.50 and 1.60 for predicting no change"}}, "known_limit": "Against 12 measured cases on GaN and SiC, ten of this method's conduction edges were within about 0.8 eV, as often high as low. MgO's was about 3 eV too low, and that of an oxide of Al and Ti 1.5 eV too high. So a change in the barrier for electrons between insulators was no better than predicting none.", "caveats": ["By our own rule, a cell is partly crystallised if its cations' strongest Bragg peak is over half a perfect crystal's. Glassy ones have 0.15 to 0.4 of it, and some lie between.", "The hybrid's gaps of these glasses can miss those of real films by about 2 eV either way. Silica's is 9.9 eV against a measured 8.9 (Afanas'ev and Stesmans, 2000), and MgO's barriers on GaN are 2.3 eV for holes and 0.1 for electrons, against a measured 1.2 and 2.8 (Supardan and colleagues, 2019)."], "quench_ps": 13.8, "partly_crystallised": false, "strongest_bragg_peak_of_the_cations": 0.301, "barriers_ev": {"electrons": 1.379, "holes": 1.017}, "r2scan_gap_at_one_k_point_ev": 1.73, "largest_force_left_ev_angstrom": 0.126, "structure_from_learned_potential": {"lattice_angstrom": [[9.567, 5.524, 0.0], [-9.567, 5.524, 0.0], [0.0, 0.0, 49.429]], "sites_fractional": [["Ga", 0.9974, 0.4993, 0.5665], ["Ga", 0.1653, 0.8326, 0.5664], ["Ga", 0.0016, 0.9991, 0.5662], ["Ga", 0.1674, 0.3333, 0.5714], ["Ga", 0.332, 0.6649, 0.5656], ["Ga", 0.3329, 0.1637, 0.5673], ["Ga", 0.4998, 0.5005, 0.565], ["Ga", 0.6689, 0.8315, 0.5669], ["Ga", 0.5013, 1.0, 0.5671], ["Ga", 0.6622, 0.3296, 0.5666], ["Ga", 0.833, 0.6668, 0.5685], ["Ga", 0.8318, 0.1638, 0.5675], ["N", 0.1656, 0.6658, 0.5542], ["N", 0.334, 0.9976, 0.5542], ["N", 0.1681, 0.1699, 0.5555], ["N", 0.3279, 0.495, 0.5544], ["N", 0.5021, 0.8332, 0.5545], ["N", 0.4965, 0.3313, 0.5542], ["N", 0.6695, 0.6672, 0.5538], ["N", 0.8344, 0.9986, 0.5545], ["N", 0.6678, 0.1665, 0.554], ["N", 0.8286, 0.4979, 0.5549], ["N", 0.9985, 0.8313, 0.5538], ["N", 0.0012, 0.3319, 0.5565], ["Ga", 0.1666, 0.6669, 0.5147], ["Ga", 0.3335, 0.9997, 0.5149], ["Ga", 0.1673, 0.1682, 0.5156], ["Ga", 0.3316, 0.4983, 0.5151], ["Ga", 0.5007, 0.8337, 0.515], ["Ga", 0.4994, 0.3327, 0.5148], ["Ga", 0.668, 0.6673, 0.5147], ["Ga", 0.8334, 0.9997, 0.515], ["Ga", 0.667, 0.1667, 0.5149], ["Ga", 0.8323, 0.5001, 0.5152], ["Ga", 0.9994, 0.8327, 0.5148], ["Ga", 0.0009, 0.3329, 0.5159], ["N", 0.0, 0.5, 0.5021], ["N", 0.1667, 0.8333, 0.5021], ["N", 0.0, 0.0, 0.5021], ["N", 0.1667, 0.3333, 0.5021], ["N", 0.3333, 0.6667, 0.5021], ["N", 0.3333, 0.1667, 0.5021], ["N", 0.5, 0.5, 0.5021], ["N", 0.6667, 0.8333, 0.5021], ["N", 0.5, 0.0, 0.5021], ["N", 0.6667, 0.3333, 0.5021], ["N", 0.8333, 0.6667, 0.5021], ["N", 0.8333, 0.1667, 0.5021], ["Ga", 0.0, 0.5, 0.4625], ["Ga", 0.1667, 0.8333, 0.4625], ["Ga", 0.0, 0.0, 0.4625], ["Ga", 0.1667, 0.3333, 0.4625], ["Ga", 0.3333, 0.6667, 0.4625], ["Ga", 0.3333, 0.1667, 0.4625], ["Ga", 0.5, 0.5, 0.4625], ["Ga", 0.6667, 0.8333, 0.4625], ["Ga", 0.5, 0.0, 0.4625], ["Ga", 0.6667, 0.3333, 0.4625], ["Ga", 0.8333, 0.6667, 0.4625], ["Ga", 0.8333, 0.1667, 0.4625], ["N", 0.1667, 0.6667, 0.4496], ["N", 0.3333, 1.0, 0.4496], ["N", 0.1667, 0.1667, 0.4496], ["N", 0.3333, 0.5, 0.4496], ["N", 0.5, 0.8333, 0.4496], ["N", 0.5, 0.3333, 0.4496], ["N", 0.6667, 0.6667, 0.4496], ["N", 0.8333, 1.0, 0.4496], ["N", 0.6667, 0.1667, 0.4496], ["N", 0.8333, 0.5, 0.4496], ["N", 0.0, 0.8333, 0.4496], ["N", 1.0, 0.3333, 0.4496], ["Ga", 0.1667, 0.6667, 0.41], ["Ga", 0.3333, 1.0, 0.41], ["Ga", 0.1667, 0.1667, 0.41], ["Ga", 0.3333, 0.5, 0.41], ["Ga", 0.5, 0.8333, 0.41], ["Ga", 0.5, 0.3333, 0.41], ["Ga", 0.6667, 0.6667, 0.41], ["Ga", 0.8333, 1.0, 0.41], ["Ga", 0.6667, 0.1667, 0.41], ["Ga", 0.8333, 0.5, 0.41], ["Ga", 0.0, 0.8333, 0.41], ["Ga", 1.0, 0.3333, 0.41], ["N", 0.0, 0.5, 0.3971], ["N", 0.1667, 0.8333, 0.3971], ["N", 0.0, 0.0, 0.3971], ["N", 0.1667, 0.3333, 0.3971], ["N", 0.3333, 0.6667, 0.3971], ["N", 0.3333, 0.1667, 0.3971], ["N", 0.5, 0.5, 0.3971], ["N", 0.6667, 0.8333, 0.3971], ["N", 0.5, 0.0, 0.3971], ["N", 0.6667, 0.3333, 0.3971], ["N", 0.8333, 0.6667, 0.3971], ["N", 0.8333, 0.1667, 0.3971], ["Ga", 0.0, 0.5, 0.3575], ["Ga", 0.1667, 0.8333, 0.3575], ["Ga", 0.0, 0.0, 0.3575], ["Ga", 0.1667, 0.3333, 0.3575], ["Ga", 0.3333, 0.6667, 0.3575], ["Ga", 0.3333, 0.1667, 0.3575], ["Ga", 0.5, 0.5, 0.3575], ["Ga", 0.6667, 0.8333, 0.3575], ["Ga", 0.5, 0.0, 0.3575], ["Ga", 0.6667, 0.3333, 0.3575], ["Ga", 0.8333, 0.6667, 0.3575], ["Ga", 0.8333, 0.1667, 0.3575], ["N", 0.1667, 0.6667, 0.3445], ["N", 0.3333, 1.0, 0.3445], ["N", 0.1667, 0.1667, 0.3445], ["N", 0.3333, 0.5, 0.3445], ["N", 0.5, 0.8333, 0.3445], ["N", 0.5, 0.3333, 0.3445], ["N", 0.6667, 0.6667, 0.3445], ["N", 0.8333, 1.0, 0.3445], ["N", 0.6667, 0.1667, 0.3445], ["N", 0.8333, 0.5, 0.3445], ["N", 0.0, 0.8333, 0.3445], ["N", 1.0, 0.3333, 0.3445], ["H", 0.3333, 1.0, 0.3239], ["H", 0.1667, 0.1667, 0.3239], ["H", 0.3333, 0.5, 0.3239], ["H", 0.5, 0.8333, 0.3239], ["H", 0.6667, 0.6667, 0.3239], ["H", 0.6667, 0.1667, 0.3239], ["H", 0.8333, 0.5, 0.3239], ["H", 0.0, 0.8333, 0.3239], ["H", 1.0, 0.3333, 0.3239], ["Ga", 0.0013, 0.5125, 0.9989], ["Ga", 0.1718, 0.8397, 0.001], ["Ga", 0.9982, 0.9994, 0.9996], ["Ga", 0.1695, 0.3384, 0.998], ["Ga", 0.3285, 0.6674, 0.9985], ["Ga", 0.3345, 0.1706, 0.0015], ["Ga", 0.4998, 0.4988, 0.0009], ["Ga", 0.6646, 0.8324, 0.9996], ["Ga", 0.5017, 0.0013, 0.9988], ["Ga", 0.6685, 0.3335, 0.0026], ["Ga", 0.8297, 0.6664, 0.9993], ["Ga", 0.8342, 0.1699, 0.9999], ["N", 0.1679, 0.6712, 0.0137], ["N", 0.3384, 0.0063, 0.0133], ["N", 0.1654, 0.1706, 0.0125], ["N", 0.3328, 0.5021, 0.0121], ["N", 0.497, 0.8311, 0.012], ["N", 0.5011, 0.3343, 0.0143], ["N", 0.6645, 0.668, 0.0133], ["N", 0.8316, 0.0003, 0.0126], ["N", 0.668, 0.1664, 0.0136], ["N", 0.8328, 0.5028, 0.0132], ["N", 0.9993, 0.8326, 0.0122], ["N", 0.003, 0.3416, 0.0104], ["Ga", 0.1672, 0.667, 0.0526], ["Ga", 0.3347, 0.0009, 0.0526], ["Ga", 0.1663, 0.1675, 0.0522], ["Ga", 0.333, 0.5004, 0.052], ["Ga", 0.4993, 0.8326, 0.0518], ["Ga", 0.5001, 0.3335, 0.0532], ["Ga", 0.6666, 0.6671, 0.0525], ["Ga", 0.8329, 0.9997, 0.0522], ["Ga", 0.6666, 0.1658, 0.0527], ["Ga", 0.8339, 0.501, 0.0526], ["Ga", 0.9998, 0.833, 0.0521], ["Ga", 0.0009, 0.335, 0.0515], ["N", 0.0, 0.5, 0.0655], ["N", 0.1667, 0.8333, 0.0655], ["N", 0.0, 0.0, 0.0655], ["N", 0.1667, 0.3333, 0.0655], ["N", 0.3333, 0.6667, 0.0655], ["N", 0.3333, 0.1667, 0.0655], ["N", 0.5, 0.5, 0.0655], ["N", 0.6667, 0.8333, 0.0655], ["N", 0.5, 0.0, 0.0655], ["N", 0.6667, 0.3333, 0.0655], ["N", 0.8333, 0.6667, 0.0655], ["N", 0.8333, 0.1667, 0.0655], ["Ga", 0.0, 0.5, 0.1051], ["Ga", 0.1667, 0.8333, 0.1051], ["Ga", 0.0, 0.0, 0.1051], ["Ga", 0.1667, 0.3333, 0.1051], ["Ga", 0.3333, 0.6667, 0.1051], ["Ga", 0.3333, 0.1667, 0.1051], ["Ga", 0.5, 0.5, 0.1051], ["Ga", 0.6667, 0.8333, 0.1051], ["Ga", 0.5, 0.0, 0.1051], ["Ga", 0.6667, 0.3333, 0.1051], ["Ga", 0.8333, 0.6667, 0.1051], ["Ga", 0.8333, 0.1667, 0.1051], ["N", 0.1667, 0.6667, 0.118], ["N", 0.3333, 1.0, 0.118], ["N", 0.1667, 0.1667, 0.118], ["N", 0.3333, 0.5, 0.118], ["N", 0.5, 0.8333, 0.118], ["N", 0.5, 0.3333, 0.118], ["N", 0.6667, 0.6667, 0.118], ["N", 0.8333, 1.0, 0.118], ["N", 0.6667, 0.1667, 0.118], ["N", 0.8333, 0.5, 0.118], ["N", 0.0, 0.8333, 0.118], ["N", 1.0, 0.3333, 0.118], ["Ga", 0.1667, 0.6667, 0.1576], ["Ga", 0.3333, 1.0, 0.1576], ["Ga", 0.1667, 0.1667, 0.1576], ["Ga", 0.3333, 0.5, 0.1576], ["Ga", 0.5, 0.8333, 0.1576], ["Ga", 0.5, 0.3333, 0.1576], ["Ga", 0.6667, 0.6667, 0.1576], ["Ga", 0.8333, 1.0, 0.1576], ["Ga", 0.6667, 0.1667, 0.1576], ["Ga", 0.8333, 0.5, 0.1576], ["Ga", 0.0, 0.8333, 0.1576], ["Ga", 1.0, 0.3333, 0.1576], ["N", 0.0, 0.5, 0.1706], ["N", 0.1667, 0.8333, 0.1706], ["N", 0.0, 0.0, 0.1706], ["N", 0.1667, 0.3333, 0.1706], ["N", 0.3333, 0.6667, 0.1706], ["N", 0.3333, 0.1667, 0.1706], ["N", 0.5, 0.5, 0.1706], ["N", 0.6667, 0.8333, 0.1706], ["N", 0.5, 0.0, 0.1706], ["N", 0.6667, 0.3333, 0.1706], ["N", 0.8333, 0.6667, 0.1706], ["N", 0.8333, 0.1667, 0.1706], ["Ga", 0.0, 0.5, 0.2102], ["Ga", 0.1667, 0.8333, 0.2102], ["Ga", 0.0, 0.0, 0.2102], ["Ga", 0.1667, 0.3333, 0.2102], ["Ga", 0.3333, 0.6667, 0.2102], ["Ga", 0.3333, 0.1667, 0.2102], ["Ga", 0.5, 0.5, 0.2102], ["Ga", 0.6667, 0.8333, 0.2102], ["Ga", 0.5, 0.0, 0.2102], ["Ga", 0.6667, 0.3333, 0.2102], ["Ga", 0.8333, 0.6667, 0.2102], ["Ga", 0.8333, 0.1667, 0.2102], ["N", 0.1667, 0.6667, 0.2231], ["N", 0.3333, 1.0, 0.2231], ["N", 0.1667, 0.1667, 0.2231], ["N", 0.3333, 0.5, 0.2231], ["N", 0.5, 0.8333, 0.2231], ["N", 0.5, 0.3333, 0.2231], ["N", 0.6667, 0.6667, 0.2231], ["N", 0.8333, 1.0, 0.2231], ["N", 0.6667, 0.1667, 0.2231], ["N", 0.8333, 0.5, 0.2231], ["N", 0.0, 0.8333, 0.2231], ["N", 1.0, 0.3333, 0.2231], ["H", 0.3333, 1.0, 0.2438], ["H", 0.1667, 0.1667, 0.2438], ["H", 0.3333, 0.5, 0.2438], ["H", 0.5, 0.8333, 0.2438], ["H", 0.6667, 0.6667, 0.2438], ["H", 0.6667, 0.1667, 0.2438], ["H", 0.8333, 0.5, 0.2438], ["H", 0.0, 0.8333, 0.2438], ["H", 1.0, 0.3333, 0.2438], ["Ga", 0.919, 0.5018, 0.8335], ["Nb", 0.1517, 0.9888, 0.6268], ["O", 0.9952, 0.7038, 0.8326], ["O", 0.6872, 0.5362, 0.6967], ["Ga", 0.4684, 0.008, 0.9301], ["Nb", 0.6666, 0.013, 0.6279], ["O", 0.6148, 0.4741, 0.9198], ["O", 0.4714, 0.6418, 0.7047], ["O", 0.6573, 0.3225, 0.9651], ["Nb", 0.2277, 0.3191, 0.6459], ["O", 0.629, 0.0179, 0.915], ["Nb", 0.6536, 0.6451, 0.938], ["O", 0.7356, 0.4085, 0.8261], ["O", 0.9818, 0.3766, 0.7534], ["O", 0.928, 0.0967, 0.7139], ["O", 0.5107, 0.5389, 0.601], ["O", 0.0772, 0.1059, 0.765], ["O", 0.3179, 0.866, 0.9126], ["Nb", 0.1249, 0.464, 0.778], ["O", 0.3377, 0.1941, 0.9636], ["Ga", 0.4655, 0.8087, 0.7095], ["O", 0.0261, 0.7848, 0.9199], ["O", 0.4616, 0.6171, 0.9253], ["O", 0.2199, 0.8626, 0.9645], ["O", 0.6168, 0.3449, 0.658], ["O", 0.6306, 0.129, 0.6487], ["O", 0.9496, 0.7193, 0.7631], ["O", 0.1458, 0.1252, 0.6512], ["O", 0.8489, 0.683, 0.6059], ["Nb", 0.1249, 0.7169, 0.9402], ["O", 0.3495, 0.6625, 0.6025], ["O", 0.9688, 0.4506, 0.8642], ["O", 0.324, 0.1259, 0.6043], ["O", 0.7923, 0.8781, 0.7584], ["Ga", 0.3437, 0.8448, 0.6563], ["O", 0.6955, 0.6179, 0.8006], ["O", 0.471, 0.8647, 0.7439], ["O", 0.6129, 0.601, 0.7523], ["O", 0.1522, 0.5873, 0.9174], ["Nb", 0.3923, 0.0169, 0.7536], ["O", 0.9871, 0.6377, 0.7117], ["O", 0.9351, 0.8863, 0.8085], ["Nb", 0.8291, 0.7635, 0.7808], ["O", 0.8047, 0.3412, 0.7103], ["O", 0.0108, 0.0113, 0.963], ["Nb", 0.275, 0.5102, 0.9332], ["O", 0.4773, 0.1731, 0.9207], ["O", 0.1885, 0.0794, 0.8167], ["O", 0.9941, 0.8297, 0.6453], ["O", 0.5013, 0.8324, 0.6433], ["Nb", 0.7599, 0.2659, 0.7484], ["Ga", 0.9067, 0.0655, 0.7519], ["Ga", 0.6353, 0.6503, 0.718], ["O", 0.4454, 0.377, 0.7912], ["O", 0.6692, 0.8299, 0.9607], ["Ga", 0.8132, 0.7977, 0.63], ["O", 0.2732, 0.6332, 0.9622], ["O", 0.0009, 0.584, 0.9642], ["O", 0.4169, 0.3823, 0.6925], ["O", 0.5048, 0.9445, 0.8619], ["Nb", 0.0619, 0.889, 0.8372], ["O", 0.4052, 0.3094, 0.6397], ["O", 0.1727, 0.3348, 0.6108], ["Nb", 0.7398, 0.0076, 0.9408], ["O", 0.8313, 0.1637, 0.9625], ["O", 0.0355, 0.4916, 0.8056], ["Nb", 0.3356, 0.8519, 0.8727], ["O", 0.6404, 0.9486, 0.6964], ["O", 0.3281, 0.8071, 0.6912], ["O", 0.3364, 0.0068, 0.6458], ["O", 0.1755, 0.3354, 0.7942], ["O", 0.026, 0.0015, 0.6033], ["O", 0.2335, 0.9234, 0.8527], ["Nb", 0.5427, 0.4631, 0.6647], ["Ga", 0.6379, 0.4285, 0.7996], ["O", 0.1895, 0.3376, 0.9579], ["Nb", 0.5031, 0.1909, 0.6311], ["Ga", 0.1295, 0.5089, 0.8805], ["Nb", 0.842, 0.5042, 0.6932], ["O", 0.7867, 0.8016, 0.7023], ["O", 0.9819, 0.9131, 0.8696], ["Ga", 0.0908, 0.729, 0.7424], ["O", 0.1762, 0.3742, 0.6781], ["O", 0.185, 0.6503, 0.7585], ["Ga", 0.3698, 0.7621, 0.7727], ["O", 0.8974, 0.5331, 0.6571], ["O", 0.8812, 0.0256, 0.917], ["O", 0.6719, 0.8264, 0.6058], ["O", 0.8069, 0.9605, 0.6493], ["O", 0.785, 0.6613, 0.9632], ["O", 0.2698, 0.666, 0.864], ["O", 0.5345, 0.9949, 0.963], ["Nb", 0.0115, 0.6565, 0.628], ["O", 0.1773, 0.6999, 0.6433], ["O", 0.2309, 0.905, 0.7342], ["Nb", 0.4862, 0.66, 0.6232], ["Nb", 0.807, 0.9648, 0.6898], ["O", 0.5221, 0.0125, 0.6043], ["Ga", 0.3069, 0.4508, 0.7075], ["Nb", 0.2306, 0.1974, 0.7879], ["O", 0.1464, 0.0824, 0.915], ["Nb", 0.5238, 0.3207, 0.9437], ["O", 0.3607, 0.6072, 0.7862], ["O", 0.2862, 0.4334, 0.7436], ["O", 0.7879, 0.1277, 0.7629], ["O", 0.8068, 0.1286, 0.6041], ["O", 0.614, 0.2943, 0.603], ["O", 0.7733, 0.7642, 0.9125], ["Ga", 0.4397, 0.512, 0.769], ["O", 0.1431, 0.8325, 0.6037], ["O", 0.3942, 0.5189, 0.6501], ["O", 0.7132, 0.3675, 0.7704], ["O", 0.9906, 0.5257, 0.6029], ["Ga", 0.1657, 0.1575, 0.9489], ["O", 0.5, 0.4777, 0.9638], ["O", 0.57, 0.1422, 0.7368], ["O", 0.6554, 0.6549, 0.6484], ["Nb", 0.9762, 0.9229, 0.9076], ["O", 0.3442, 0.1469, 0.7651], ["O", 0.2088, 0.4198, 0.9], ["O", 0.3734, 0.9207, 0.7858]]}, "structure_after_r2scan": {"lattice_angstrom": [[9.567, 5.524, 0.0], [-9.567, 5.524, 0.0], [0.0, 0.0, 49.429]], "sites_fractional": [["Ga", 0.9992, 0.4997, 0.5669], ["Ga", 0.1669, 0.8326, 0.5667], ["Ga", 0.0033, 0.9992, 0.5667], ["Ga", 0.1695, 0.3334, 0.5716], ["Ga", 0.3338, 0.6652, 0.5661], ["Ga", 0.3344, 0.1638, 0.5677], ["Ga", 0.5016, 0.5011, 0.5656], ["Ga", 0.6701, 0.8317, 0.5673], ["Ga", 0.503, 1.0, 0.5675], ["Ga", 0.6639, 0.3298, 0.5671], ["Ga", 0.8351, 0.6675, 0.5689], ["Ga", 0.8333, 0.1641, 0.5678], ["N", 0.1675, 0.6662, 0.5544], ["N", 0.3358, 0.998, 0.5545], ["N", 0.1696, 0.1698, 0.5556], ["N", 0.33, 0.4955, 0.5546], ["N", 0.5035, 0.8332, 0.5546], ["N", 0.4983, 0.3318, 0.5546], ["N", 0.6712, 0.6678, 0.5541], ["N", 0.8359, 0.9988, 0.5548], ["N", 0.6692, 0.1667, 0.5542], ["N", 0.8303, 0.4983, 0.5552], ["N", 0.0002, 0.8316, 0.5539], ["N", 0.0028, 0.3322, 0.5566], ["Ga", 0.1669, 0.667, 0.5149], ["Ga", 0.3338, 0.9997, 0.5151], ["Ga", 0.1674, 0.1681, 0.5157], ["Ga", 0.3318, 0.4984, 0.5152], ["Ga", 0.5009, 0.8338, 0.5151], ["Ga", 0.4995, 0.3328, 0.515], ["Ga", 0.6683, 0.6675, 0.515], ["Ga", 0.8336, 0.9997, 0.5152], ["Ga", 0.6671, 0.1667, 0.515], ["Ga", 0.8325, 0.5003, 0.5154], ["Ga", 0.9995, 0.8328, 0.515], ["Ga", 0.0012, 0.333, 0.516], ["N", 0.0, 0.5, 0.5021], ["N", 0.1667, 0.8333, 0.5021], ["N", 0.0, 0.0, 0.5021], ["N", 0.1667, 0.3333, 0.5021], ["N", 0.3333, 0.6667, 0.5021], ["N", 0.3333, 0.1667, 0.5021], ["N", 0.5, 0.5, 0.5021], ["N", 0.6667, 0.8333, 0.5021], ["N", 0.5, 0.0, 0.5021], ["N", 0.6667, 0.3333, 0.5021], ["N", 0.8333, 0.6667, 0.5021], ["N", 0.8333, 0.1667, 0.5021], ["Ga", 0.0, 0.5, 0.4625], ["Ga", 0.1667, 0.8333, 0.4625], ["Ga", 0.0, 0.0, 0.4625], ["Ga", 0.1667, 0.3333, 0.4625], ["Ga", 0.3333, 0.6667, 0.4625], ["Ga", 0.3333, 0.1667, 0.4625], ["Ga", 0.5, 0.5, 0.4625], ["Ga", 0.6667, 0.8333, 0.4625], ["Ga", 0.5, 0.0, 0.4625], ["Ga", 0.6667, 0.3333, 0.4625], ["Ga", 0.8333, 0.6667, 0.4625], ["Ga", 0.8333, 0.1667, 0.4625], ["N", 0.1667, 0.6667, 0.4496], ["N", 0.3333, 1.0, 0.4496], ["N", 0.1667, 0.1667, 0.4496], ["N", 0.3333, 0.5, 0.4496], ["N", 0.5, 0.8333, 0.4496], ["N", 0.5, 0.3333, 0.4496], ["N", 0.6667, 0.6667, 0.4496], ["N", 0.8333, 1.0, 0.4496], ["N", 0.6667, 0.1667, 0.4496], ["N", 0.8333, 0.5, 0.4496], ["N", 0.0, 0.8333, 0.4496], ["N", 1.0, 0.3333, 0.4496], ["Ga", 0.1667, 0.6667, 0.41], ["Ga", 0.3333, 1.0, 0.41], ["Ga", 0.1667, 0.1667, 0.41], ["Ga", 0.3333, 0.5, 0.41], ["Ga", 0.5, 0.8333, 0.41], ["Ga", 0.5, 0.3333, 0.41], ["Ga", 0.6667, 0.6667, 0.41], ["Ga", 0.8333, 1.0, 0.41], ["Ga", 0.6667, 0.1667, 0.41], ["Ga", 0.8333, 0.5, 0.41], ["Ga", 0.0, 0.8333, 0.41], ["Ga", 1.0, 0.3333, 0.41], ["N", 0.0, 0.5, 0.3971], ["N", 0.1667, 0.8333, 0.3971], ["N", 0.0, 0.0, 0.3971], ["N", 0.1667, 0.3333, 0.3971], ["N", 0.3333, 0.6667, 0.3971], ["N", 0.3333, 0.1667, 0.3971], ["N", 0.5, 0.5, 0.3971], ["N", 0.6667, 0.8333, 0.3971], ["N", 0.5, 0.0, 0.3971], ["N", 0.6667, 0.3333, 0.3971], ["N", 0.8333, 0.6667, 0.3971], ["N", 0.8333, 0.1667, 0.3971], ["Ga", 0.0, 0.5, 0.3575], ["Ga", 0.1667, 0.8333, 0.3575], ["Ga", 0.0, 0.0, 0.3575], ["Ga", 0.1667, 0.3333, 0.3575], ["Ga", 0.3333, 0.6667, 0.3575], ["Ga", 0.3333, 0.1667, 0.3575], ["Ga", 0.5, 0.5, 0.3575], ["Ga", 0.6667, 0.8333, 0.3575], ["Ga", 0.5, 0.0, 0.3575], ["Ga", 0.6667, 0.3333, 0.3575], ["Ga", 0.8333, 0.6667, 0.3575], ["Ga", 0.8333, 0.1667, 0.3575], ["N", 0.1667, 0.6667, 0.3445], ["N", 0.3333, 1.0, 0.3445], ["N", 0.1667, 0.1667, 0.3445], ["N", 0.3333, 0.5, 0.3445], ["N", 0.5, 0.8333, 0.3445], ["N", 0.5, 0.3333, 0.3445], ["N", 0.6667, 0.6667, 0.3445], ["N", 0.8333, 1.0, 0.3445], ["N", 0.6667, 0.1667, 0.3445], ["N", 0.8333, 0.5, 0.3445], ["N", 0.0, 0.8333, 0.3445], ["N", 1.0, 0.3333, 0.3445], ["H", 0.3333, 1.0, 0.3239], ["H", 0.1667, 0.1667, 0.3239], ["H", 0.3333, 0.5, 0.3239], ["H", 0.5, 0.8333, 0.3239], ["H", 0.6667, 0.6667, 0.3239], ["H", 0.6667, 0.1667, 0.3239], ["H", 0.8333, 0.5, 0.3239], ["H", 0.0, 0.8333, 0.3239], ["H", 1.0, 0.3333, 0.3239], ["Ga", 0.0005, 0.5111, 0.9985], ["Ga", 0.1701, 0.8382, 0.0012], ["Ga", 0.9966, 0.9987, 0.9993], ["Ga", 0.1685, 0.3374, 0.998], ["Ga", 0.3294, 0.6677, 0.999], ["Ga", 0.3348, 0.17, 0.001], ["Ga", 0.4999, 0.4987, 0.001], ["Ga", 0.6634, 0.8324, 0.0003], ["Ga", 0.4985, 0.0003, 0.9998], ["Ga", 0.6677, 0.3326, 0.0027], ["Ga", 0.8286, 0.6655, 0.9998], ["Ga", 0.831, 0.1648, 0.9991], ["N", 0.1667, 0.6699, 0.0136], ["N", 0.3347, 0.0052, 0.0136], ["N", 0.1653, 0.1695, 0.0121], ["N", 0.3323, 0.5008, 0.0122], ["N", 0.4964, 0.8309, 0.0127], ["N", 0.5005, 0.3334, 0.0142], ["N", 0.664, 0.667, 0.0137], ["N", 0.8317, 0.9993, 0.0131], ["N", 0.6679, 0.1659, 0.0135], ["N", 0.8328, 0.502, 0.0132], ["N", 0.998, 0.8325, 0.0122], ["N", 0.0004, 0.3387, 0.0099], ["Ga", 0.1669, 0.6669, 0.0525], ["Ga", 0.3341, 0.0009, 0.0527], ["Ga", 0.1663, 0.1673, 0.052], ["Ga", 0.333, 0.5003, 0.052], ["Ga", 0.4993, 0.8325, 0.0521], ["Ga", 0.4998, 0.3334, 0.0531], ["Ga", 0.6664, 0.667, 0.0526], ["Ga", 0.833, 0.9997, 0.0523], ["Ga", 0.6669, 0.1658, 0.0526], ["Ga", 0.834, 0.501, 0.0526], ["Ga", 0.9995, 0.8332, 0.052], ["Ga", 0.0002, 0.3344, 0.0512], ["N", 0.0, 0.5, 0.0655], ["N", 0.1667, 0.8333, 0.0655], ["N", 0.0, 0.0, 0.0655], ["N", 0.1667, 0.3333, 0.0655], ["N", 0.3333, 0.6667, 0.0655], ["N", 0.3333, 0.1667, 0.0655], ["N", 0.5, 0.5, 0.0655], ["N", 0.6667, 0.8333, 0.0655], ["N", 0.5, 0.0, 0.0655], ["N", 0.6667, 0.3333, 0.0655], ["N", 0.8333, 0.6667, 0.0655], ["N", 0.8333, 0.1667, 0.0655], ["Ga", 0.0, 0.5, 0.1051], ["Ga", 0.1667, 0.8333, 0.1051], ["Ga", 0.0, 0.0, 0.1051], ["Ga", 0.1667, 0.3333, 0.1051], ["Ga", 0.3333, 0.6667, 0.1051], ["Ga", 0.3333, 0.1667, 0.1051], ["Ga", 0.5, 0.5, 0.1051], ["Ga", 0.6667, 0.8333, 0.1051], ["Ga", 0.5, 0.0, 0.1051], ["Ga", 0.6667, 0.3333, 0.1051], ["Ga", 0.8333, 0.6667, 0.1051], ["Ga", 0.8333, 0.1667, 0.1051], ["N", 0.1667, 0.6667, 0.118], ["N", 0.3333, 1.0, 0.118], ["N", 0.1667, 0.1667, 0.118], ["N", 0.3333, 0.5, 0.118], ["N", 0.5, 0.8333, 0.118], ["N", 0.5, 0.3333, 0.118], ["N", 0.6667, 0.6667, 0.118], ["N", 0.8333, 1.0, 0.118], ["N", 0.6667, 0.1667, 0.118], ["N", 0.8333, 0.5, 0.118], ["N", 0.0, 0.8333, 0.118], ["N", 1.0, 0.3333, 0.118], ["Ga", 0.1667, 0.6667, 0.1576], ["Ga", 0.3333, 1.0, 0.1576], ["Ga", 0.1667, 0.1667, 0.1576], ["Ga", 0.3333, 0.5, 0.1576], ["Ga", 0.5, 0.8333, 0.1576], ["Ga", 0.5, 0.3333, 0.1576], ["Ga", 0.6667, 0.6667, 0.1576], ["Ga", 0.8333, 1.0, 0.1576], ["Ga", 0.6667, 0.1667, 0.1576], ["Ga", 0.8333, 0.5, 0.1576], ["Ga", 0.0, 0.8333, 0.1576], ["Ga", 1.0, 0.3333, 0.1576], ["N", 0.0, 0.5, 0.1706], ["N", 0.1667, 0.8333, 0.1706], ["N", 0.0, 0.0, 0.1706], ["N", 0.1667, 0.3333, 0.1706], ["N", 0.3333, 0.6667, 0.1706], ["N", 0.3333, 0.1667, 0.1706], ["N", 0.5, 0.5, 0.1706], ["N", 0.6667, 0.8333, 0.1706], ["N", 0.5, 0.0, 0.1706], ["N", 0.6667, 0.3333, 0.1706], ["N", 0.8333, 0.6667, 0.1706], ["N", 0.8333, 0.1667, 0.1706], ["Ga", 0.0, 0.5, 0.2102], ["Ga", 0.1667, 0.8333, 0.2102], ["Ga", 0.0, 0.0, 0.2102], ["Ga", 0.1667, 0.3333, 0.2102], ["Ga", 0.3333, 0.6667, 0.2102], ["Ga", 0.3333, 0.1667, 0.2102], ["Ga", 0.5, 0.5, 0.2102], ["Ga", 0.6667, 0.8333, 0.2102], ["Ga", 0.5, 0.0, 0.2102], ["Ga", 0.6667, 0.3333, 0.2102], ["Ga", 0.8333, 0.6667, 0.2102], ["Ga", 0.8333, 0.1667, 0.2102], ["N", 0.1667, 0.6667, 0.2231], ["N", 0.3333, 1.0, 0.2231], ["N", 0.1667, 0.1667, 0.2231], ["N", 0.3333, 0.5, 0.2231], ["N", 0.5, 0.8333, 0.2231], ["N", 0.5, 0.3333, 0.2231], ["N", 0.6667, 0.6667, 0.2231], ["N", 0.8333, 1.0, 0.2231], ["N", 0.6667, 0.1667, 0.2231], ["N", 0.8333, 0.5, 0.2231], ["N", 0.0, 0.8333, 0.2231], ["N", 1.0, 0.3333, 0.2231], ["H", 0.3333, 1.0, 0.2438], ["H", 0.1667, 0.1667, 0.2438], ["H", 0.3333, 0.5, 0.2438], ["H", 0.5, 0.8333, 0.2438], ["H", 0.6667, 0.6667, 0.2438], ["H", 0.6667, 0.1667, 0.2438], ["H", 0.8333, 0.5, 0.2438], ["H", 0.0, 0.8333, 0.2438], ["H", 1.0, 0.3333, 0.2438], ["Ga", 0.9081, 0.4857, 0.8371], ["Nb", 0.1565, 0.9885, 0.6269], ["O", 0.9826, 0.6867, 0.837], ["O", 0.6948, 0.5381, 0.6973], ["Ga", 0.4764, 0.0, 0.9297], ["Nb", 0.6703, 0.0132, 0.6282], ["O", 0.6222, 0.4797, 0.92], ["O", 0.4745, 0.639, 0.7059], ["O", 0.6571, 0.3252, 0.9652], ["Nb", 0.2334, 0.319, 0.6458], ["O", 0.6306, 0.9876, 0.9177], ["Nb", 0.6544, 0.644, 0.9392], ["O", 0.7247, 0.3946, 0.8294], ["O", 0.9743, 0.3706, 0.7566], ["O", 0.9251, 0.0931, 0.7155], ["O", 0.5138, 0.5377, 0.6017], ["O", 0.0697, 0.0958, 0.7664], ["O", 0.3159, 0.8635, 0.9128], ["Nb", 0.1179, 0.4565, 0.7812], ["O", 0.3411, 0.1968, 0.9629], ["Ga", 0.467, 0.8056, 0.71], ["O", 0.0169, 0.7768, 0.9187], ["O", 0.4673, 0.6199, 0.9258], ["O", 0.1998, 0.855, 0.9644], ["O", 0.6225, 0.3444, 0.6588], ["O", 0.6347, 0.1291, 0.6492], ["O", 0.9317, 0.6922, 0.7614], ["O", 0.1522, 0.1256, 0.6513], ["O", 0.8526, 0.6846, 0.6064], ["Nb", 0.1182, 0.7132, 0.9395], ["O", 0.3542, 0.6634, 0.603], ["O", 0.9634, 0.4372, 0.8675], ["O", 0.3266, 0.1276, 0.6046], ["O", 0.7847, 0.8664, 0.7594], ["Ga", 0.3478, 0.846, 0.6567], ["O", 0.6897, 0.6046, 0.802], ["O", 0.4651, 0.8526, 0.7447], ["O", 0.6117, 0.5925, 0.7534], ["O", 0.1567, 0.5847, 0.9183], ["Nb", 0.3885, 0.0066, 0.7551], ["O", 0.9924, 0.6286, 0.7114], ["O", 0.9392, 0.8636, 0.8064], ["Nb", 0.8182, 0.7429, 0.78], ["O", 0.8012, 0.3371, 0.7122], ["O", 0.0053, 0.0147, 0.9623], ["Nb", 0.2802, 0.5116, 0.9342], ["O", 0.4953, 0.1723, 0.9204], ["O", 0.1807, 0.0738, 0.8181], ["O", 0.9991, 0.8299, 0.6458], ["O", 0.505, 0.8326, 0.644], ["Nb", 0.7556, 0.2577, 0.7503], ["Ga", 0.899, 0.0538, 0.7533], ["Ga", 0.6388, 0.6487, 0.7193], ["O", 0.4396, 0.3669, 0.7928], ["O", 0.6682, 0.8221, 0.9626], ["Ga", 0.8194, 0.8014, 0.6307], ["O", 0.2763, 0.6311, 0.9629], ["O", 0.9996, 0.5752, 0.9633], ["O", 0.4266, 0.3836, 0.693], ["O", 0.5033, 0.9383, 0.864], ["Nb", 0.0568, 0.8741, 0.8373], ["O", 0.4112, 0.3104, 0.6402], ["O", 0.1782, 0.3353, 0.6107], ["Nb", 0.7662, 0.9887, 0.9379], ["O", 0.8198, 0.1324, 0.9625], ["O", 0.0303, 0.4816, 0.8093], ["Nb", 0.3321, 0.8439, 0.8732], ["O", 0.642, 0.9451, 0.6971], ["O", 0.3316, 0.8074, 0.6915], ["O", 0.341, 0.0084, 0.6462], ["O", 0.1702, 0.3271, 0.7955], ["O", 0.0276, 0.0001, 0.6037], ["O", 0.2301, 0.9106, 0.8518], ["Nb", 0.5499, 0.465, 0.665], ["Ga", 0.6299, 0.4146, 0.8021], ["O", 0.19, 0.3357, 0.9584], ["Nb", 0.5079, 0.1924, 0.6316], ["Ga", 0.1297, 0.5012, 0.8819], ["Nb", 0.8432, 0.4973, 0.6936], ["O", 0.7891, 0.8012, 0.7038], ["O", 0.9807, 0.9114, 0.8687], ["Ga", 0.0859, 0.7169, 0.7432], ["O", 0.1835, 0.371, 0.6784], ["O", 0.1781, 0.6416, 0.7614], ["Ga", 0.3662, 0.7514, 0.7737], ["O", 0.8999, 0.5294, 0.6572], ["O", 0.9191, 0.0598, 0.9132], ["O", 0.6744, 0.827, 0.6061], ["O", 0.81, 0.9603, 0.6497], ["O", 0.7863, 0.6551, 0.9635], ["O", 0.2692, 0.6577, 0.8652], ["O", 0.505, 0.988, 0.9645], ["Nb", 0.0123, 0.6546, 0.6286], ["O", 0.1791, 0.7033, 0.6441], ["O", 0.2247, 0.8941, 0.7361], ["Nb", 0.4904, 0.6605, 0.6237], ["Nb", 0.8096, 0.9632, 0.6906], ["O", 0.5242, 0.0091, 0.6047], ["Ga", 0.3128, 0.4464, 0.7081], ["Nb", 0.2239, 0.1872, 0.7889], ["O", 0.1618, 0.0763, 0.9155], ["Nb", 0.5268, 0.317, 0.9425], ["O", 0.3561, 0.5959, 0.7873], ["O", 0.29, 0.4225, 0.744], ["O", 0.7822, 0.1181, 0.7645], ["O", 0.8096, 0.1308, 0.6045], ["O", 0.619, 0.2949, 0.6036], ["O", 0.7815, 0.8053, 0.9185], ["Ga", 0.4368, 0.5013, 0.7702], ["O", 0.1479, 0.8333, 0.6039], ["O", 0.4006, 0.5202, 0.6508], ["O", 0.7057, 0.3532, 0.7732], ["O", 0.9952, 0.5262, 0.6032], ["Ga", 0.1665, 0.1573, 0.9483], ["O", 0.5043, 0.4819, 0.9639], ["O", 0.5653, 0.1329, 0.7386], ["O", 0.6613, 0.6575, 0.6489], ["Nb", 0.9863, 0.9309, 0.9064], ["O", 0.3385, 0.1334, 0.7675], ["O", 0.212, 0.415, 0.9016], ["O", 0.3739, 0.9116, 0.7872]]}, "definitions": "The barrier for holes is the channel's valence edge less the insulator's, and that for electrons is the insulator's conduction edge less the channel's. By our own rule, the glass's valence edge passes over one filled level for every 20 anions, which in oxides usually puts it 0.2 to 0.7 eV under the highest, and with nitrogen can put it further. Its conduction edge passes over up to as many empty levels that are spread over fewer than ten atoms.", "run_times": ["r²SCAN and HSE06 on the channel's crystal (4 atoms): 11 s on 16 vCPUs (Intel Xeon).", "melt, quench and vibrations of the glass with PET-MAD, 6 runs (105 atoms): 1,709 to 2,204 s each on 4 vCPUs (AMD EPYC, Intel Xeon).", "r²SCAN relaxation of the glass in the DFT code, 6 runs (105 atoms): 209 to 713 s each on 16 vCPUs (AMD EPYC).", "levels of the glass in the DFT code, once with HSE06 and twice with dielectric-dependent PBE0, 6 runs (105 atoms): 362 to 730 s each on 16 vCPUs (AMD EPYC, Intel Xeon).", "melt and quench of the insulator on the channel with PET-MAD, 10 runs (289 atoms): 791 to 2,173 s each on 16 vCPUs (AMD EPYC, Intel Xeon).", "r²SCAN relaxation of the stack in the DFT code, 10 runs (379 atoms): 375 to 1,860 s each on 16 vCPUs (AMD EPYC, Intel Xeon)."]}